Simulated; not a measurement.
{"formula": "CsTc(O2)2NCl", "space_group": "P2_12_12_1", "property": "band gap", "method": {"name": "HSE06, without phonons or spin–orbit coupling, but for the values that name the coupling", "program": "dft"}, "notes": ["HSE06's band edges were sought on its k-mesh, at points where the ground state's bands lie at or near their edges, and where its own levels pointed to a narrower gap. So a place that symmetry doesn't fix is usually taken from those bands, and is only rough.", "Coordinates of k are in the reciprocal axes of the conventional cell."], "values": {"band_gap_eV": 4.17, "gap_type": "direct", "valence_top_at": "near k = (0, 0.24, 0)", "conduction_bottom_at": "near k = (0, 0.24, 0)", "least_direct_gap_eV": 4.17, "band_gap_with_spin_orbit_eV": 4.14}, "structure": {"cell": {"a": 6.402, "b": 8.626, "c": 11.426}, "sites": [["Cs", "4a", 0.218, 0.1196, 0.1734], ["Tc", "4a", 0.2081, 0.4225, 0.5565], ["O", "4a", 0.0665, 0.4584, 0.1271], ["O", "4a", 0.0872, 0.4247, 0.0058], ["O", "4a", 0.111, 0.2351, 0.4775], ["O", "4a", 0.1791, 0.3505, 0.3967], ["N", "4a", 0, 0.0232, 0.9198], ["Cl", "4a", 0.2136, 0.2756, 0.7309]], "relaxed_in": "r²SCAN", "starting_structure": "a measured one from the Crystallography Open Database"}, "ground_state": {"method": "r²SCAN", "program": "dft", "energy_above_hull_meV_per_atom": 592, "band_gap_eV": 2.85, "magnetic_order": "none"}, "notes_on_the_results": {"notes": ["The valence bands are as high at Γ, to within 0.01 eV.", "The gap with spin–orbit coupling is HSE06's, less the 0.03 eV that the coupling takes from the gap in r²SCAN on this structure."], "on_the_method": {"known_error": "In our tests on 35 oxides of early transition metals to which it gave over 4 eV, HSE06's gap was always wider than the measured one, mostly an edge of absorption, by 1.0 eV on average."}}, "run_times": {"this_property": ["HSE06 single point with band energies (32 atoms, 18 k-points, bands at 7 k-points): 68 s on 32 vCPUs (Intel Xeon).", "r²SCAN+SOC single point with band energies (32 atoms, 18 k-points, with a search for the band edges over many further k-points): 5.4 min on 16 vCPUs (Intel Xeon).", "Together these used 2.1 vCPU-hours.", "Of these, the runs added for a study of the band edges with spin–orbit coupling (methods run: r²SCAN+SOC) used 87 vCPU-minutes.", "A calculation may also rest on runs that weren't added for it."]}}